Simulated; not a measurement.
{"formula": "YZrRu", "space_group": "P-62m", "property": "Mössbauer parameters", "of": {"nucleus": "99Ru"}, "method": {"name": "r²SCAN", "program": "dft", "known_error": "In our tests its isomer shifts missed 11 measured ones by 0.06 mm/s on average, of a range of 1.9."}, "notes": ["The parameters are for atoms at rest. Velocities are for the γ ray of 89.4 keV. The coupling is eQVzz, for the excited level's tabulated quadrupole moment Q of +231 mb (Stone, IAEA, INDC(NDS)-0833, 2021). A site's number counts its element's sites in the structure's order.", "The isomer shift is against Ru metal, from the density at the nucleus by a straight line that is fitted to the measured shifts of 11 sites. Four of those are complex ions, which we calculated in salts of our own choice. We haven't compared this nucleus's calculated couplings with measured ones."], "structure": {"cell": {"a": 7.017, "c": 4.624}, "sites": [["Y", "3f", 0.4164, 0, 0], ["Zr", "3g", 0.7434, 0, 0.5], ["Ru", "1a", 0, 0, 0], ["Ru", "2d", "1/3", "2/3", 0.5]], "relaxed_in": "r²SCAN", "starting_structure": "a calculated one from the Alexandria database"}, "values": {"sites": {"Ru1": {"isomer_shift_mm_per_s": 0.13, "quadrupole_coupling_mm_per_s": -0.49, "Vzz_1e21_V_per_m2": -6.36, "asymmetry": 0, "Vzz_axis": "along c"}, "Ru2": {"isomer_shift_mm_per_s": 0.28, "quadrupole_coupling_mm_per_s": -0.67, "Vzz_1e21_V_per_m2": -8.62, "asymmetry": 0, "Vzz_axis": "along c"}}, "mean_isomer_shift_mm_per_s": 0.23}, "ground_state": {"method": "r²SCAN", "program": "dft", "energy_above_hull_meV_per_atom": 142, "magnetic_order": "none"}, "notes_on_the_results": {"notes": ["By Löwdin's projections, Ru1's d orbitals hold 7.49 electrons, and dxy + dx²−y² − (dxz + dyz)/2 − dz² is +0.12, with z along the axis of Vzz; Ru2's d orbitals hold 7.55 electrons, and dxy + dx²−y² − (dxz + dyz)/2 − dz² is 0.00, with z along the axis of Vzz. These counts move charge from anions to cations, so they compare only between sites with like neighbours, and to about 0.03 electron. A positive imbalance makes Vzz more positive, but uneven p orbitals, which aren't counted, often outweigh it."]}, "run_times": {"this_property": ["r²SCAN single point with electric field gradients (9 atoms, 2,592 k-points): 29 s on 16 vCPUs (Intel Xeon).", "r²SCAN single point with electric field gradients (9 atoms, 1,134 k-points): 79 s on 4 vCPUs (Intel Xeon).", "r²SCAN single point (9 atoms, 539 k-points): 53 s on 4 vCPUs (Intel Xeon).", "Together these used 17 vCPU-minutes."]}}